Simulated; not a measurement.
{"formula": "Ca2In2O5", "space_group": "Pnma", "property": "Bader charges", "method": {"name": "r²SCAN, with Bader's analysis of the density", "program": "our DFT code", "known_error": "In our tests on over 100 crystals, our DFT code's and VASP's mean charges of an element differed by 0.01 e in the median, and by about 0.3 e at most, in perchlorates, where our DFT code's match a calculation with all the electrons."}, "notes": ["Sites are numbered by element in the order of the structure's list, and are given only where an element's atoms differ by 0.05 e or more.", "A Bader charge is not an oxidation state: in a salt it's usually smaller, and in an alloy it also counts how the atoms share the space.", "Our own script averages the atoms' charges, and gives any maximum of the density on a bond between two like atoms of a non-metal or metalloid to those atoms.", "The remaining notes are on the crystal's structure and ground state.", "The gap of an oxide of Zn, Cd, In or tetravalent Sn in r²SCAN is often half the real one."], "caution": "The crystal's structure or ground state is in some doubt; see the notes after the results.", "structure": {"cell": {"a": 5.847, "b": 15.05, "c": 5.807}, "sites": [["Ca", "8d", 0.0603, 0.1105, 0.4831], ["In", "4a", 0, 0, 0], ["In", "4c", 0.0748, 0.25, 0.9545], ["O", "4c", 0.4273, 0.25, 0.8801], ["O", "8d", 0.054, 0.6399, 0.8888], ["O", "8d", 0.1995, 0.5298, 0.3038]], "relaxed_in": "r²SCAN", "starting_structure": "a calculated one from the Materials Project"}, "values": {"mean_charges_e": {"Ca": 1.58, "In": 1.86, "O": -1.38}, "charges_of_unlike_sites_e": {"In1": 1.92, "In2": 1.8}, "mean_basin_volumes_Å3": {"Ca": 12.0, "In": 13.4, "O": 15.4}}, "ground_state": {"method": "r²SCAN", "program": "our DFT code", "energy_above_hull_meV_per_atom": 70, "magnetic_order": "none"}, "notes_on_the_results": {"notes": ["The remaining notes are on the crystal's structure and ground state.", "Learned potentials relaxed some other structures of this formula and put them higher, and DFT didn't calculate them, so one may still be lower."]}, "run_times": {"this_property": ["Our DFT code, r²SCAN single point with Bader charges (36 atoms, 80 k-points): 24 s on 16 vCPUs (AMD EPYC)."]}}